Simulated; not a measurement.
{"formula": "Ti2VPtC", "space_group": "P4/mmm", "property": "relaxed structure and formation energy", "method": {"name": "r²SCAN", "program": "dft", "known_error": "On magnetic metals in our tests, it missed measured formation enthalpies by 0.08 eV per atom and volumes by 2% on average. Its competing phases and elements may have used any of our builds. Put on one zero, their energies agreed within 0.13 meV per atom in nine of ten, but about one magnetic run in fifty ended in another state."}, "notes": ["A learned potential took the relaxation's first steps, and DFT finished it. No distortion of lower symmetry was looked for, except any that an order of spins or orbitals brings, so the crystal may be unstable against one.", "The values with spin–orbit coupling rest on a further run, with no atom moved and the spins started along c. All the others leave it out.", "The hull is built from a list of measured and predicted phases of these elements, in the same method. Most of those were relaxed by a learned potential and then loosely by DFT, which in a few left the potential's cell as it was.", "In our tests the cohesive energies of 22 transition metals missed by 0.4 eV per atom on average, and a compound carries its elements' errors in proportion.", "The states at the Fermi level are averaged over about 0.1 eV.", "The formation energy is relative to ω-Ti (lower in r²SCAN than its usual form), bcc V, fcc Pt and graphite.", "Our list of phases has no other structure of this formula, so none was compared.", "r²SCAN can give a metal moments that are too large, or that the real one lacks, and can choose the wrong order."], "values": {"formation_energy_eV_per_atom": -0.779, "energy_above_hull_meV_per_atom": 70, "cohesive_energy_eV_per_atom": 6.25, "band_gap_eV": 0.0, "states_at_fermi_level_per_eV_per_atom": 0.52, "unenhanced_sommerfeld_coefficient_mJ_per_K2_per_mol_of_atoms": 1.23, "density_g_per_cm3": 8.63, "volume_Å3_per_atom": 13.61, "magnetic_order": "antiferromagnetic", "kind_of_order_is_decided_in_this_method": true, "net_moment_μB_per_formula_unit": 0.0, "formation_energy_with_spin_orbit_eV_per_atom": -0.781, "band_gap_with_spin_orbit_eV": 0.0, "states_at_fermi_level_with_spin_orbit_per_eV_per_atom": 0.51, "dimensions_of_bonding": 3, "is_polar": false, "nearest_neighbours_Å": {"V–C": 1.96, "Ti–C": 2.08, "Ti–Pt": 2.86}, "neighbours": {"Ti": "2 C at 2.08 Å (180° apart), 4 V at 2.86 Å, 4 Pt at 2.86 Å and 4 Ti at 2.94 Å", "V": "2 C at 1.96 Å (180° apart), 8 Ti at 2.86 Å and 4 Pt at 2.94 Å", "Pt": "8 Ti at 2.86 Å and 4 V at 2.94 Å [cuboctahedron]", "C": "2 V at 1.96 Å and 4 Ti at 2.08 Å [CV₂Ti₄ octahedron]"}, "shortest_distances_of_other_pairs_Å": {"V–V": 3.93, "Pt–Pt": 3.93}, "lowest_mixture_of_other_formulas": [{"formula": "Ti6C5", "space_group": "C2/m", "share_of_atoms": 0.423, "formation_energy_eV_per_atom": -0.984, "structure_is_from": "Alexandria"}, {"formula": "TiPt", "space_group": "P2_1/m", "share_of_atoms": 0.292, "formation_energy_eV_per_atom": -1.005, "structure_is_by_analogy": true}, {"formula": "V13Pt3", "space_group": "Fm-3", "share_of_atoms": 0.246, "formation_energy_eV_per_atom": -0.419, "structure_is_from": "our own calculations"}, {"formula": "Ti3PtC", "space_group": "R-3c", "share_of_atoms": 0.038, "formation_energy_eV_per_atom": -0.938, "structure_is_from": "Alexandria"}], "energy_above_that_mixture_meV_per_atom": 70}, "structure": {"cell": {"a": 4.163, "c": 3.925}, "sites": [["Ti", "2e", 0, 0.5, 0.5], ["V", "1a", 0, 0, 0], ["Pt", "1c", 0.5, 0.5, 0], ["C", "1b", 0, 0, 0.5]], "relaxed_in": "r²SCAN", "before_relaxation": {"source": "a calculated one from the Alexandria database", "space_group": "P4/mmm", "cell": {"a": 4.162, "c": 3.953}, "sites": [["Ti", "2e", 0, 0.5, 0.5], ["V", "1a", 0, 0, 0], ["Pt", "1c", 0.5, 0.5, 0], ["C", "1b", 0, 0, 0.5]]}}, "run_times": {"relaxation_and_ground_state": ["The learned potential PET-OMat, first guess at the structure, which DFT may not use (5 atoms): 9 s on 4 vCPUs (AMD EPYC).", "r²SCAN single point, 11 runs: from 7 s (5 atoms, 640 k-points, light settings) to 18 s (10 atoms, 320 k-points, spin-polarised, light settings) on 4 vCPUs, summing to 2.2 min.", "r²SCAN single point (10 atoms, 9×9×9 k-mesh, spin-polarised): 9 s on 16 vCPUs (AMD EPYC).", "r²SCAN relaxation (5 atoms, 588 k-points, spin-polarised, 5 steps): 26 s on 4 vCPUs (Intel Xeon).", "r²SCAN relaxation (10 atoms, 7×7×7 k-mesh, spin-polarised, 5 steps): 19 s on 16 vCPUs (Intel Xeon).", "r²SCAN single point with band energies (10 atoms, 9×9×9 k-mesh, bands at 150 k-points, spin-polarised): 24 s on 16 vCPUs (Intel Xeon).", "r²SCAN single point with density of states (10 atoms, 5×5×5 k-mesh, 10×10×10 k-mesh for the density of states, spin-polarised): 11 s on 16 vCPUs (AMD EPYC).", "r²SCAN+SOC single point with density of states (10 atoms, 5×5×5 k-mesh, 10×10×10 k-mesh for the density of states): 19 s on 16 vCPUs (AMD EPYC).", "Together these used 33 vCPU-minutes."]}}